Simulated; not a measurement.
{"material": "amorphous Al₀.₅La₀.₅O₁.₂₉N₀.₁₄ on GaN", "family": "amorphous insulators on GaN and silicon carbide", "design": {"channel": "GaN", "host": "Al", "guest": "La", "share": 0.5, "nitrogen": 0.1}, "what": "one periodic stack of amorphous Al₀.₅La₀.₅O₁.₂₉N₀.₁₄ and GaN(0001), with two interfaces", "formula": "Al23Ga120La23H18N128O66", "method": "Quenched from the melt with the learned potential PET-MAD, and partly relaxed in r²SCAN with the channel's inner planes held. The barriers use this stack's line-up, HSE06 edges for the channel, and dielectric-dependent PBE0 edges for the vibrating glass. The channel is two mirrored halves, whose backs are capped with hydrogen and face each other across a gap.", "check_against_measurements": {"summary": "Barriers for holes were compared with 18 photoemission values from three groups, mostly of simple oxides on GaN. A change of insulator within one group's values was 0.63 eV off, against 1.03 eV for predicting no change, but among the metal oxides alone it was hardly better than predicting no change. Barriers for electrons failed the same check (1.6 eV off, no better than no change), and oxynitrides, the interface's own dipole and the other properties are unchecked.", "properties": {"barrier for holes": {"bar": "missed, with an error in a change of 0.63 eV, where 0.5 was allowed and predicting no change gives 1.03", "least_change_taken_as_resolved": "0.65 eV"}}, "failed": {"barrier for electrons": "an error in a change of 1.63 eV, against a bar of 0.50 and 1.60 for predicting no change"}}, "known_limit": "Against 12 measured cases on GaN and SiC, ten of this method's conduction edges were within about 0.8 eV, as often high as low. MgO's was about 3 eV too low, and that of an oxide of Al and Ti 1.5 eV too high. So a change in the barrier for electrons between insulators was no better than predicting none.", "caveats": ["By our own rule, a cell is partly crystallised if its cations' strongest Bragg peak is over half a perfect crystal's. Glassy ones have 0.15 to 0.4 of it, and some lie between.", "The hybrid's gaps of these glasses can miss those of real films by about 2 eV either way. Silica's is 9.9 eV against a measured 8.9 (Afanas'ev and Stesmans, 2000), and MgO's barriers on GaN are 2.3 eV for holes and 0.1 for electrons, against a measured 1.2 and 2.8 (Supardan and colleagues, 2019)."], "against_photoemission": "This very pair wasn't compared. In the check's Al₂O₃ on GaN, the insulator's conduction edge over the channel's valence edge is 0.13 eV above the median of 3 series of measurements (whose values span 0.8 eV), and the barrier for holes is within 0.1 eV of the median of 2 series of measurements (whose values span 0.8 eV). In the check's Al₀.₆₄Ti₀.₃₆O₁.₆₈ on GaN, the insulator's conduction edge over the channel's valence edge is 1.55 eV above one group's measured value, and the barrier for holes is 0.66 eV above one group's measured value. In the check's La₂O₃ on GaN, the barrier for holes is 0.97 eV below one group's measured value. Nitrogen moves the valence edge, and this design may miss by another amount.", "quench_ps": 13.8, "partly_crystallised": false, "strongest_bragg_peak_of_the_cations": 0.214, "barriers_ev": {"electrons": 2.983, "holes": -0.98}, "r2scan_gap_at_one_k_point_ev": 0.136, "largest_force_left_ev_angstrom": 0.707, "structure_from_learned_potential": {"lattice_angstrom": [[9.567, 5.524, 0.0], [-9.567, 5.524, 0.0], [0.0, 0.0, 48.586]], "sites_fractional": [["Ga", 0.0021, 0.5018, 0.5776], ["Ga", 0.1697, 0.8402, 0.581], ["Ga", 0.0019, 0.0023, 0.5769], ["Ga", 0.169, 0.3378, 0.5748], ["Ga", 0.3293, 0.6671, 0.5789], ["Ga", 0.3348, 0.1688, 0.5753], ["Ga", 0.5029, 0.4981, 0.5777], ["Ga", 0.6651, 0.8328, 0.5695], ["Ga", 0.5006, 0.002, 0.5777], ["Ga", 0.6679, 0.3311, 0.576], ["Ga", 0.8368, 0.6664, 0.5776], ["Ga", 0.8374, 0.171, 0.5771], ["N", 0.1662, 0.672, 0.5652], ["N", 0.3345, 0.0002, 0.5647], ["N", 0.1664, 0.1689, 0.563], ["N", 0.339, 0.504, 0.5648], ["N", 0.4978, 0.8337, 0.5647], ["N", 0.5033, 0.3347, 0.5636], ["N", 0.6689, 0.6667, 0.5643], ["N", 0.8334, 0.0006, 0.564], ["N", 0.6672, 0.1652, 0.5637], ["N", 0.8344, 0.499, 0.5641], ["N", 0.0011, 0.8349, 0.5653], ["N", 0.0027, 0.3372, 0.5631], ["Ga", 0.1662, 0.6678, 0.5248], ["Ga", 0.3326, 0.999, 0.5242], ["Ga", 0.1667, 0.167, 0.5232], ["Ga", 0.3345, 0.501, 0.5241], ["Ga", 0.4973, 0.8333, 0.5233], ["Ga", 0.5005, 0.3334, 0.5235], ["Ga", 0.6671, 0.6645, 0.5231], ["Ga", 0.8355, 0.0022, 0.523], ["Ga", 0.6665, 0.1664, 0.5237], ["Ga", 0.834, 0.4996, 0.5239], ["Ga", 0.001, 0.8334, 0.5246], ["Ga", 0.0003, 0.3345, 0.5234], ["N", 0.0, 0.5, 0.5109], ["N", 0.1667, 0.8333, 0.5109], ["N", 0.0, 0.0, 0.5109], ["N", 0.1667, 0.3333, 0.5109], ["N", 0.3333, 0.6667, 0.5109], ["N", 0.3333, 0.1667, 0.5109], ["N", 0.5, 0.5, 0.5109], ["N", 0.6667, 0.8333, 0.5109], ["N", 0.5, 0.0, 0.5109], ["N", 0.6667, 0.3333, 0.5109], ["N", 0.8333, 0.6667, 0.5109], ["N", 0.8333, 0.1667, 0.5109], ["Ga", 0.0, 0.5, 0.4706], ["Ga", 0.1667, 0.8333, 0.4706], ["Ga", 0.0, 0.0, 0.4706], ["Ga", 0.1667, 0.3333, 0.4706], ["Ga", 0.3333, 0.6667, 0.4706], ["Ga", 0.3333, 0.1667, 0.4706], ["Ga", 0.5, 0.5, 0.4706], ["Ga", 0.6667, 0.8333, 0.4706], ["Ga", 0.5, 0.0, 0.4706], ["Ga", 0.6667, 0.3333, 0.4706], ["Ga", 0.8333, 0.6667, 0.4706], ["Ga", 0.8333, 0.1667, 0.4706], ["N", 0.1667, 0.6667, 0.4574], ["N", 0.3333, 1.0, 0.4574], ["N", 0.1667, 0.1667, 0.4574], ["N", 0.3333, 0.5, 0.4574], ["N", 0.5, 0.8333, 0.4574], ["N", 0.5, 0.3333, 0.4574], ["N", 0.6667, 0.6667, 0.4574], ["N", 0.8333, 1.0, 0.4574], ["N", 0.6667, 0.1667, 0.4574], ["N", 0.8333, 0.5, 0.4574], ["N", 0.0, 0.8333, 0.4574], ["N", 1.0, 0.3333, 0.4574], ["Ga", 0.1667, 0.6667, 0.4171], ["Ga", 0.3333, 1.0, 0.4171], ["Ga", 0.1667, 0.1667, 0.4171], ["Ga", 0.3333, 0.5, 0.4171], ["Ga", 0.5, 0.8333, 0.4171], ["Ga", 0.5, 0.3333, 0.4171], ["Ga", 0.6667, 0.6667, 0.4171], ["Ga", 0.8333, 1.0, 0.4171], ["Ga", 0.6667, 0.1667, 0.4171], ["Ga", 0.8333, 0.5, 0.4171], ["Ga", 0.0, 0.8333, 0.4171], ["Ga", 1.0, 0.3333, 0.4171], ["N", 0.0, 0.5, 0.4039], ["N", 0.1667, 0.8333, 0.4039], ["N", 0.0, 0.0, 0.4039], ["N", 0.1667, 0.3333, 0.4039], ["N", 0.3333, 0.6667, 0.4039], ["N", 0.3333, 0.1667, 0.4039], ["N", 0.5, 0.5, 0.4039], ["N", 0.6667, 0.8333, 0.4039], ["N", 0.5, 0.0, 0.4039], ["N", 0.6667, 0.3333, 0.4039], ["N", 0.8333, 0.6667, 0.4039], ["N", 0.8333, 0.1667, 0.4039], ["Ga", 0.0, 0.5, 0.3637], ["Ga", 0.1667, 0.8333, 0.3637], ["Ga", 0.0, 0.0, 0.3637], ["Ga", 0.1667, 0.3333, 0.3637], ["Ga", 0.3333, 0.6667, 0.3637], ["Ga", 0.3333, 0.1667, 0.3637], ["Ga", 0.5, 0.5, 0.3637], ["Ga", 0.6667, 0.8333, 0.3637], ["Ga", 0.5, 0.0, 0.3637], ["Ga", 0.6667, 0.3333, 0.3637], ["Ga", 0.8333, 0.6667, 0.3637], ["Ga", 0.8333, 0.1667, 0.3637], ["N", 0.1667, 0.6667, 0.3505], ["N", 0.3333, 1.0, 0.3505], ["N", 0.1667, 0.1667, 0.3505], ["N", 0.3333, 0.5, 0.3505], ["N", 0.5, 0.8333, 0.3505], ["N", 0.5, 0.3333, 0.3505], ["N", 0.6667, 0.6667, 0.3505], ["N", 0.8333, 1.0, 0.3505], ["N", 0.6667, 0.1667, 0.3505], ["N", 0.8333, 0.5, 0.3505], ["N", 0.0, 0.8333, 0.3505], ["N", 1.0, 0.3333, 0.3505], ["H", 0.3333, 1.0, 0.3295], ["H", 0.1667, 0.1667, 0.3295], ["H", 0.3333, 0.5, 0.3295], ["H", 0.5, 0.8333, 0.3295], ["H", 0.6667, 0.6667, 0.3295], ["H", 0.6667, 0.1667, 0.3295], ["H", 0.8333, 0.5, 0.3295], ["H", 0.0, 0.8333, 0.3295], ["H", 1.0, 0.3333, 0.3295], ["Ga", 0.0029, 0.5004, 0.9954], ["Ga", 0.1745, 0.8332, 0.9984], ["Ga", 0.9992, 0.9997, 0.0002], ["Ga", 0.1677, 0.3328, 0.007], ["Ga", 0.3357, 0.6634, 0.9974], ["Ga", 0.3371, 0.1694, 0.9997], ["Ga", 0.5043, 0.4999, 0.0025], ["Ga", 0.6698, 0.8327, 0.0007], ["Ga", 0.501, 0.9997, 0.0067], ["Ga", 0.664, 0.3321, 0.9978], ["Ga", 0.8345, 0.6661, 0.007], ["Ga", 0.8337, 0.1623, 0.9988], ["N", 0.1684, 0.6635, 0.0117], ["N", 0.3349, 0.0024, 0.0137], ["N", 0.1678, 0.1647, 0.0135], ["N", 0.3355, 0.4997, 0.0139], ["N", 0.5002, 0.8309, 0.0128], ["N", 0.5023, 0.3313, 0.0144], ["N", 0.6692, 0.6682, 0.0152], ["N", 0.8347, 0.9998, 0.0143], ["N", 0.6697, 0.1687, 0.0125], ["N", 0.8345, 0.4968, 0.0116], ["N", 0.0052, 0.8338, 0.0124], ["N", 0.9988, 0.333, 0.012], ["Ga", 0.1667, 0.6657, 0.0522], ["Ga", 0.3321, 0.0003, 0.0542], ["Ga", 0.1671, 0.1652, 0.0543], ["Ga", 0.3348, 0.5018, 0.0544], ["Ga", 0.4996, 0.8313, 0.054], ["Ga", 0.5005, 0.3325, 0.0538], ["Ga", 0.6662, 0.6672, 0.0551], ["Ga", 0.8335, 0.0003, 0.0538], ["Ga", 0.6686, 0.1686, 0.0538], ["Ga", 0.8336, 0.4975, 0.0534], ["Ga", 0.0025, 0.835, 0.0539], ["Ga", 0.9981, 0.3337, 0.0535], ["N", 0.0, 0.5, 0.0666], ["N", 0.1667, 0.8333, 0.0666], ["N", 0.0, 0.0, 0.0666], ["N", 0.1667, 0.3333, 0.0666], ["N", 0.3333, 0.6667, 0.0666], ["N", 0.3333, 0.1667, 0.0666], ["N", 0.5, 0.5, 0.0666], ["N", 0.6667, 0.8333, 0.0666], ["N", 0.5, 0.0, 0.0666], ["N", 0.6667, 0.3333, 0.0666], ["N", 0.8333, 0.6667, 0.0666], ["N", 0.8333, 0.1667, 0.0666], ["Ga", 0.0, 0.5, 0.1069], ["Ga", 0.1667, 0.8333, 0.1069], ["Ga", 0.0, 0.0, 0.1069], ["Ga", 0.1667, 0.3333, 0.1069], ["Ga", 0.3333, 0.6667, 0.1069], ["Ga", 0.3333, 0.1667, 0.1069], ["Ga", 0.5, 0.5, 0.1069], ["Ga", 0.6667, 0.8333, 0.1069], ["Ga", 0.5, 0.0, 0.1069], ["Ga", 0.6667, 0.3333, 0.1069], ["Ga", 0.8333, 0.6667, 0.1069], ["Ga", 0.8333, 0.1667, 0.1069], ["N", 0.1667, 0.6667, 0.1201], ["N", 0.3333, 1.0, 0.1201], ["N", 0.1667, 0.1667, 0.1201], ["N", 0.3333, 0.5, 0.1201], ["N", 0.5, 0.8333, 0.1201], ["N", 0.5, 0.3333, 0.1201], ["N", 0.6667, 0.6667, 0.1201], ["N", 0.8333, 1.0, 0.1201], ["N", 0.6667, 0.1667, 0.1201], ["N", 0.8333, 0.5, 0.1201], ["N", 0.0, 0.8333, 0.1201], ["N", 1.0, 0.3333, 0.1201], ["Ga", 0.1667, 0.6667, 0.1604], ["Ga", 0.3333, 1.0, 0.1604], ["Ga", 0.1667, 0.1667, 0.1604], ["Ga", 0.3333, 0.5, 0.1604], ["Ga", 0.5, 0.8333, 0.1604], ["Ga", 0.5, 0.3333, 0.1604], ["Ga", 0.6667, 0.6667, 0.1604], ["Ga", 0.8333, 1.0, 0.1604], ["Ga", 0.6667, 0.1667, 0.1604], ["Ga", 0.8333, 0.5, 0.1604], ["Ga", 0.0, 0.8333, 0.1604], ["Ga", 1.0, 0.3333, 0.1604], ["N", 0.0, 0.5, 0.1735], ["N", 0.1667, 0.8333, 0.1735], ["N", 0.0, 0.0, 0.1735], ["N", 0.1667, 0.3333, 0.1735], ["N", 0.3333, 0.6667, 0.1735], ["N", 0.3333, 0.1667, 0.1735], ["N", 0.5, 0.5, 0.1735], ["N", 0.6667, 0.8333, 0.1735], ["N", 0.5, 0.0, 0.1735], ["N", 0.6667, 0.3333, 0.1735], ["N", 0.8333, 0.6667, 0.1735], ["N", 0.8333, 0.1667, 0.1735], ["Ga", 0.0, 0.5, 0.2138], ["Ga", 0.1667, 0.8333, 0.2138], ["Ga", 0.0, 0.0, 0.2138], ["Ga", 0.1667, 0.3333, 0.2138], ["Ga", 0.3333, 0.6667, 0.2138], ["Ga", 0.3333, 0.1667, 0.2138], ["Ga", 0.5, 0.5, 0.2138], ["Ga", 0.6667, 0.8333, 0.2138], ["Ga", 0.5, 0.0, 0.2138], ["Ga", 0.6667, 0.3333, 0.2138], ["Ga", 0.8333, 0.6667, 0.2138], ["Ga", 0.8333, 0.1667, 0.2138], ["N", 0.1667, 0.6667, 0.227], ["N", 0.3333, 1.0, 0.227], ["N", 0.1667, 0.1667, 0.227], ["N", 0.3333, 0.5, 0.227], ["N", 0.5, 0.8333, 0.227], ["N", 0.5, 0.3333, 0.227], ["N", 0.6667, 0.6667, 0.227], ["N", 0.8333, 1.0, 0.227], ["N", 0.6667, 0.1667, 0.227], ["N", 0.8333, 0.5, 0.227], ["N", 0.0, 0.8333, 0.227], ["N", 1.0, 0.3333, 0.227], ["H", 0.3333, 1.0, 0.248], ["H", 0.1667, 0.1667, 0.248], ["H", 0.3333, 0.5, 0.248], ["H", 0.5, 0.8333, 0.248], ["H", 0.6667, 0.6667, 0.248], ["H", 0.6667, 0.1667, 0.248], ["H", 0.8333, 0.5, 0.248], ["H", 0.0, 0.8333, 0.248], ["H", 1.0, 0.3333, 0.248], ["O", 0.8249, 0.6326, 0.615], ["La", 0.3471, 0.0755, 0.6529], ["O", 0.0264, 0.6605, 0.8577], ["O", 0.0166, 0.3097, 0.6637], ["O", 0.8001, 0.7345, 0.8163], ["O", 0.4835, 0.8071, 0.9066], ["Al", 0.1051, 0.4552, 0.7498], ["O", 0.0745, 0.6039, 0.7447], ["O", 0.1562, 0.5112, 0.8906], ["O", 0.2405, 0.2892, 0.8646], ["Al", 0.8906, 0.0326, 0.8796], ["N", 0.1533, 0.6742, 0.8014], ["La", 0.7626, 0.7699, 0.7694], ["O", 0.0137, 0.3547, 0.7794], ["N", 0.1233, 0.4513, 0.8369], ["Al", 0.0323, 0.4813, 0.8083], ["Al", 0.6734, 0.4878, 0.6982], ["O", 0.7043, 0.4904, 0.663], ["Al", 0.1262, 0.3585, 0.8686], ["La", 0.6729, 0.4466, 0.7996], ["La", 0.1945, 0.664, 0.9313], ["O", 0.7151, 0.6604, 0.7095], ["O", 0.7663, 0.434, 0.8964], ["O", 0.5227, 0.0247, 0.6161], ["O", 0.3094, 0.7596, 0.8535], ["O", 0.6619, 0.3222, 0.6158], ["O", 0.9708, 0.0499, 0.7832], ["O", 0.3604, 0.8748, 0.6643], ["O", 0.5919, 0.7953, 0.748], ["Al", 0.9115, 0.5877, 0.7329], ["La", 0.7964, 0.2946, 0.9262], ["O", 0.3184, 0.8591, 0.75], ["O", 0.3157, 0.1801, 0.6123], ["O", 0.6293, 0.1022, 0.9025], ["La", 0.5146, 0.3688, 0.8739], ["O", 0.1113, 0.5944, 0.6778], ["La", 0.8792, 0.6654, 0.8893], ["Al", 0.1974, 0.1097, 0.8632], ["Al", 0.3329, 0.7636, 0.8171], ["O", 0.9856, 0.7232, 0.7065], ["O", 0.6394, 0.3187, 0.9599], ["O", 0.2584, 0.0291, 0.6977], ["Al", 0.6865, 0.1807, 0.6288], ["O", 0.3516, 0.6476, 0.9607], ["La", 0.1091, 0.1365, 0.7019], ["O", 0.8552, 0.4216, 0.8152], ["O", 0.44, 0.6886, 0.8114], ["O", 0.9221, 0.9286, 0.6795], ["Al", 0.15, 0.6017, 0.8596], ["Al", 0.0044, 0.3354, 0.6282], ["O", 0.9475, 0.9215, 0.734], ["Al", 0.4251, 0.104, 0.8163], ["La", 0.7743, 0.2026, 0.8421], ["La", 0.6253, 0.7401, 0.8435], ["O", 0.5876, 0.8148, 0.6444], ["O", 0.8343, 0.6074, 0.7624], ["Al", 0.5194, 0.9278, 0.6482], ["Al", 0.8315, 0.9872, 0.9492], ["O", 0.1588, 0.333, 0.6145], ["N", 0.715, 0.9671, 0.8617], ["Al", 0.0696, 0.0092, 0.7613], ["La", 0.4628, 0.5695, 0.7299], ["O", 0.999, 0.4928, 0.958], ["Al", 0.6747, 0.4835, 0.6284], ["La", 0.4177, 0.9912, 0.8729], ["La", 0.5687, 0.9763, 0.7656], ["La", 0.1638, 0.9979, 0.9323], ["Al", 0.1653, 0.7589, 0.7691], ["N", 0.555, 0.1932, 0.8453], ["O", 0.3049, 0.5081, 0.6873], ["O", 0.0845, 0.7823, 0.9134], ["La", 0.8202, 0.9874, 0.6453], ["N", 0.2545, 0.0445, 0.8341], ["O", 0.6455, 0.6303, 0.8835], ["O", 0.5311, 0.4964, 0.6157], ["O", 0.0157, 0.9848, 0.8689], ["La", 0.4084, 0.5774, 0.6443], ["O", 0.2977, 0.0978, 0.8921], ["Al", 0.8843, 0.8064, 0.7058], ["O", 0.3446, 0.192, 0.9623], ["O", 0.474, 0.4001, 0.918], ["La", 0.0508, 0.8295, 0.824], ["O", 0.7569, 0.1034, 0.7994], ["O", 0.6924, 0.8306, 0.964], ["O", 0.0997, 0.8773, 0.7744], ["O", 0.5618, 0.1015, 0.7265], ["O", 0.0072, 0.4886, 0.6162], ["O", 0.786, 0.4373, 0.7152], ["O", 0.5193, 0.4774, 0.8309], ["O", 0.1677, 0.8572, 0.6188], ["La", 0.2407, 0.8077, 0.706], ["O", 0.2119, 0.8572, 0.9621], ["Al", 0.1244, 0.4493, 0.6867], ["La", 0.334, 0.4531, 0.8031], ["N", 0.8431, 0.186, 0.6152], ["O", 0.2023, 0.159, 0.7457], ["O", 0.4897, 0.2077, 0.7857], ["O", 0.2763, 0.51, 0.7582], ["O", 0.8156, 0.1228, 0.7445], ["Al", 0.1679, 0.1819, 0.6248], ["Al", 0.899, 0.1605, 0.777], ["Al", 0.65, 0.9522, 0.8984], ["O", 0.9917, 0.0061, 0.9627], ["O", 0.8211, 0.1352, 0.9617], ["O", 0.0098, 0.0348, 0.6144], ["O", 0.5365, 0.5199, 0.7717], ["N", 0.8082, 0.9554, 0.9133], ["N", 0.6645, 0.0952, 0.6624], ["Al", 0.4962, 0.345, 0.9497], ["O", 0.5327, 0.5024, 0.9664], ["O", 0.2038, 0.179, 0.6592], ["La", 0.022, 0.6703, 0.6447], ["O", 0.426, 0.9434, 0.8084], ["La", 0.5436, 0.6558, 0.9285], ["La", 0.7751, 0.217, 0.7067], ["La", 0.4252, 0.1892, 0.7388], ["O", 0.3244, 0.6653, 0.6159], ["O", 0.9614, 0.2184, 0.8783], ["O", 0.5011, 0.3804, 0.7094], ["O", 0.0515, 0.365, 0.7183]]}, "structure_after_r2scan": {"lattice_angstrom": [[9.567, 5.524, 0.0], [-9.567, 5.524, 0.0], [0.0, 0.0, 48.586]], "sites_fractional": [["Ga", 0.0013, 0.5011, 0.5778], ["Ga", 0.1663, 0.8341, 0.5787], ["Ga", 0.0, 0.9997, 0.5784], ["Ga", 0.1658, 0.3342, 0.5758], ["Ga", 0.3272, 0.6627, 0.5794], ["Ga", 0.3331, 0.1655, 0.5778], ["Ga", 0.4975, 0.4967, 0.5777], ["Ga", 0.6633, 0.8314, 0.5698], ["Ga", 0.4986, 0.0002, 0.578], ["Ga", 0.6661, 0.3311, 0.5758], ["Ga", 0.835, 0.6657, 0.5778], ["Ga", 0.835, 0.1707, 0.578], ["N", 0.166, 0.6674, 0.5643], ["N", 0.3336, 0.9998, 0.5645], ["N", 0.1653, 0.1659, 0.5639], ["N", 0.3344, 0.4998, 0.5643], ["N", 0.4956, 0.8316, 0.5646], ["N", 0.4994, 0.3323, 0.5639], ["N", 0.666, 0.6649, 0.5641], ["N", 0.8322, 1.0, 0.5645], ["N", 0.6656, 0.1648, 0.5637], ["N", 0.8337, 0.4989, 0.564], ["N", 0.9973, 0.8336, 0.5646], ["N", 0.0006, 0.335, 0.5633], ["Ga", 0.1663, 0.6668, 0.5246], ["Ga", 0.3329, 0.9999, 0.5246], ["Ga", 0.1669, 0.1667, 0.5242], ["Ga", 0.3335, 0.5002, 0.5244], ["Ga", 0.4967, 0.8331, 0.5237], ["Ga", 0.4994, 0.3326, 0.5241], ["Ga", 0.6669, 0.6643, 0.5235], ["Ga", 0.8358, 0.0024, 0.5237], ["Ga", 0.6665, 0.1664, 0.524], ["Ga", 0.8341, 0.4998, 0.5241], ["Ga", 0.0001, 0.8336, 0.5246], ["Ga", 0.0003, 0.3343, 0.5239], ["N", 0.0, 0.5, 0.5109], ["N", 0.1667, 0.8333, 0.5109], ["N", 0.0, 0.0, 0.5109], ["N", 0.1667, 0.3333, 0.5109], ["N", 0.3333, 0.6667, 0.5109], ["N", 0.3333, 0.1667, 0.5109], ["N", 0.5, 0.5, 0.5109], ["N", 0.6667, 0.8333, 0.5109], ["N", 0.5, 0.0, 0.5109], ["N", 0.6667, 0.3333, 0.5109], ["N", 0.8333, 0.6667, 0.5109], ["N", 0.8333, 0.1667, 0.5109], ["Ga", 0.0, 0.5, 0.4706], ["Ga", 0.1667, 0.8333, 0.4706], ["Ga", 0.0, 0.0, 0.4706], ["Ga", 0.1667, 0.3333, 0.4706], ["Ga", 0.3333, 0.6667, 0.4706], ["Ga", 0.3333, 0.1667, 0.4706], ["Ga", 0.5, 0.5, 0.4706], ["Ga", 0.6667, 0.8333, 0.4706], ["Ga", 0.5, 0.0, 0.4706], ["Ga", 0.6667, 0.3333, 0.4706], ["Ga", 0.8333, 0.6667, 0.4706], ["Ga", 0.8333, 0.1667, 0.4706], ["N", 0.1667, 0.6667, 0.4574], ["N", 0.3333, 1.0, 0.4574], ["N", 0.1667, 0.1667, 0.4574], ["N", 0.3333, 0.5, 0.4574], ["N", 0.5, 0.8333, 0.4574], ["N", 0.5, 0.3333, 0.4574], ["N", 0.6667, 0.6667, 0.4574], ["N", 0.8333, 1.0, 0.4574], ["N", 0.6667, 0.1667, 0.4574], ["N", 0.8333, 0.5, 0.4574], ["N", 0.0, 0.8333, 0.4574], ["N", 1.0, 0.3333, 0.4574], ["Ga", 0.1667, 0.6667, 0.4171], ["Ga", 0.3333, 1.0, 0.4171], ["Ga", 0.1667, 0.1667, 0.4171], ["Ga", 0.3333, 0.5, 0.4171], ["Ga", 0.5, 0.8333, 0.4171], ["Ga", 0.5, 0.3333, 0.4171], ["Ga", 0.6667, 0.6667, 0.4171], ["Ga", 0.8333, 1.0, 0.4171], ["Ga", 0.6667, 0.1667, 0.4171], ["Ga", 0.8333, 0.5, 0.4171], ["Ga", 0.0, 0.8333, 0.4171], ["Ga", 1.0, 0.3333, 0.4171], ["N", 0.0, 0.5, 0.4039], ["N", 0.1667, 0.8333, 0.4039], ["N", 0.0, 0.0, 0.4039], ["N", 0.1667, 0.3333, 0.4039], ["N", 0.3333, 0.6667, 0.4039], ["N", 0.3333, 0.1667, 0.4039], ["N", 0.5, 0.5, 0.4039], ["N", 0.6667, 0.8333, 0.4039], ["N", 0.5, 0.0, 0.4039], ["N", 0.6667, 0.3333, 0.4039], ["N", 0.8333, 0.6667, 0.4039], ["N", 0.8333, 0.1667, 0.4039], ["Ga", 0.0, 0.5, 0.3637], ["Ga", 0.1667, 0.8333, 0.3637], ["Ga", 0.0, 0.0, 0.3637], ["Ga", 0.1667, 0.3333, 0.3637], ["Ga", 0.3333, 0.6667, 0.3637], ["Ga", 0.3333, 0.1667, 0.3637], ["Ga", 0.5, 0.5, 0.3637], ["Ga", 0.6667, 0.8333, 0.3637], ["Ga", 0.5, 0.0, 0.3637], ["Ga", 0.6667, 0.3333, 0.3637], ["Ga", 0.8333, 0.6667, 0.3637], ["Ga", 0.8333, 0.1667, 0.3637], ["N", 0.1667, 0.6667, 0.3505], ["N", 0.3333, 1.0, 0.3505], ["N", 0.1667, 0.1667, 0.3505], ["N", 0.3333, 0.5, 0.3505], ["N", 0.5, 0.8333, 0.3505], ["N", 0.5, 0.3333, 0.3505], ["N", 0.6667, 0.6667, 0.3505], ["N", 0.8333, 1.0, 0.3505], ["N", 0.6667, 0.1667, 0.3505], ["N", 0.8333, 0.5, 0.3505], ["N", 0.0, 0.8333, 0.3505], ["N", 1.0, 0.3333, 0.3505], ["H", 0.3333, 1.0, 0.3295], ["H", 0.1667, 0.1667, 0.3295], ["H", 0.3333, 0.5, 0.3295], ["H", 0.5, 0.8333, 0.3295], ["H", 0.6667, 0.6667, 0.3295], ["H", 0.6667, 0.1667, 0.3295], ["H", 0.8333, 0.5, 0.3295], ["H", 0.0, 0.8333, 0.3295], ["H", 1.0, 0.3333, 0.3295], ["Ga", 0.0007, 0.4997, 0.995], ["Ga", 0.1736, 0.8321, 0.9981], ["Ga", 0.9951, 0.9975, 0.9993], ["Ga", 0.1668, 0.3322, 0.0058], ["Ga", 0.3321, 0.6608, 0.9971], ["Ga", 0.336, 0.1692, 0.9997], ["Ga", 0.5043, 0.4994, 0.002], ["Ga", 0.6666, 0.8313, 0.0011], ["Ga", 0.4991, 0.9993, 0.0054], ["Ga", 0.662, 0.3307, 0.9971], ["Ga", 0.8312, 0.6646, 0.0058], ["Ga", 0.8321, 0.1617, 0.9985], ["N", 0.1664, 0.6625, 0.012], ["N", 0.334, 0.0023, 0.0138], ["N", 0.1646, 0.1628, 0.0131], ["N", 0.3351, 0.4979, 0.0138], ["N", 0.4969, 0.8302, 0.0129], ["N", 0.5012, 0.3307, 0.0145], ["N", 0.6677, 0.6677, 0.0155], ["N", 0.8329, 0.999, 0.0144], ["N", 0.6681, 0.1676, 0.0126], ["N", 0.832, 0.4961, 0.0116], ["N", 0.0029, 0.8324, 0.0121], ["N", 0.9982, 0.3323, 0.012], ["Ga", 0.1664, 0.6656, 0.0519], ["Ga", 0.3324, 0.0004, 0.0538], ["Ga", 0.1666, 0.1651, 0.0537], ["Ga", 0.3346, 0.5013, 0.0539], ["Ga", 0.499, 0.8315, 0.0535], ["Ga", 0.5006, 0.3326, 0.0535], ["Ga", 0.6663, 0.667, 0.0549], ["Ga", 0.8336, 0.0004, 0.0535], ["Ga", 0.668, 0.1683, 0.0532], ["Ga", 0.8333, 0.4975, 0.0528], ["Ga", 0.0019, 0.8345, 0.0532], ["Ga", 0.9982, 0.3337, 0.053], ["N", 0.0, 0.5, 0.0666], ["N", 0.1667, 0.8333, 0.0666], ["N", 0.0, 0.0, 0.0666], ["N", 0.1667, 0.3333, 0.0666], ["N", 0.3333, 0.6667, 0.0666], ["N", 0.3333, 0.1667, 0.0666], ["N", 0.5, 0.5, 0.0666], ["N", 0.6667, 0.8333, 0.0666], ["N", 0.5, 0.0, 0.0666], ["N", 0.6667, 0.3333, 0.0666], ["N", 0.8333, 0.6667, 0.0666], ["N", 0.8333, 0.1667, 0.0666], ["Ga", 0.0, 0.5, 0.1069], ["Ga", 0.1667, 0.8333, 0.1069], ["Ga", 0.0, 0.0, 0.1069], ["Ga", 0.1667, 0.3333, 0.1069], ["Ga", 0.3333, 0.6667, 0.1069], ["Ga", 0.3333, 0.1667, 0.1069], ["Ga", 0.5, 0.5, 0.1069], ["Ga", 0.6667, 0.8333, 0.1069], ["Ga", 0.5, 0.0, 0.1069], ["Ga", 0.6667, 0.3333, 0.1069], ["Ga", 0.8333, 0.6667, 0.1069], ["Ga", 0.8333, 0.1667, 0.1069], ["N", 0.1667, 0.6667, 0.1201], ["N", 0.3333, 1.0, 0.1201], ["N", 0.1667, 0.1667, 0.1201], ["N", 0.3333, 0.5, 0.1201], ["N", 0.5, 0.8333, 0.1201], ["N", 0.5, 0.3333, 0.1201], ["N", 0.6667, 0.6667, 0.1201], ["N", 0.8333, 1.0, 0.1201], ["N", 0.6667, 0.1667, 0.1201], ["N", 0.8333, 0.5, 0.1201], ["N", 0.0, 0.8333, 0.1201], ["N", 1.0, 0.3333, 0.1201], ["Ga", 0.1667, 0.6667, 0.1604], ["Ga", 0.3333, 1.0, 0.1604], ["Ga", 0.1667, 0.1667, 0.1604], ["Ga", 0.3333, 0.5, 0.1604], ["Ga", 0.5, 0.8333, 0.1604], ["Ga", 0.5, 0.3333, 0.1604], ["Ga", 0.6667, 0.6667, 0.1604], ["Ga", 0.8333, 1.0, 0.1604], ["Ga", 0.6667, 0.1667, 0.1604], ["Ga", 0.8333, 0.5, 0.1604], ["Ga", 0.0, 0.8333, 0.1604], ["Ga", 1.0, 0.3333, 0.1604], ["N", 0.0, 0.5, 0.1735], ["N", 0.1667, 0.8333, 0.1735], ["N", 0.0, 0.0, 0.1735], ["N", 0.1667, 0.3333, 0.1735], ["N", 0.3333, 0.6667, 0.1735], ["N", 0.3333, 0.1667, 0.1735], ["N", 0.5, 0.5, 0.1735], ["N", 0.6667, 0.8333, 0.1735], ["N", 0.5, 0.0, 0.1735], ["N", 0.6667, 0.3333, 0.1735], ["N", 0.8333, 0.6667, 0.1735], ["N", 0.8333, 0.1667, 0.1735], ["Ga", 0.0, 0.5, 0.2138], ["Ga", 0.1667, 0.8333, 0.2138], ["Ga", 0.0, 0.0, 0.2138], ["Ga", 0.1667, 0.3333, 0.2138], ["Ga", 0.3333, 0.6667, 0.2138], ["Ga", 0.3333, 0.1667, 0.2138], ["Ga", 0.5, 0.5, 0.2138], ["Ga", 0.6667, 0.8333, 0.2138], ["Ga", 0.5, 0.0, 0.2138], ["Ga", 0.6667, 0.3333, 0.2138], ["Ga", 0.8333, 0.6667, 0.2138], ["Ga", 0.8333, 0.1667, 0.2138], ["N", 0.1667, 0.6667, 0.227], ["N", 0.3333, 1.0, 0.227], ["N", 0.1667, 0.1667, 0.227], ["N", 0.3333, 0.5, 0.227], ["N", 0.5, 0.8333, 0.227], ["N", 0.5, 0.3333, 0.227], ["N", 0.6667, 0.6667, 0.227], ["N", 0.8333, 1.0, 0.227], ["N", 0.6667, 0.1667, 0.227], ["N", 0.8333, 0.5, 0.227], ["N", 0.0, 0.8333, 0.227], ["N", 1.0, 0.3333, 0.227], ["H", 0.3333, 1.0, 0.248], ["H", 0.1667, 0.1667, 0.248], ["H", 0.3333, 0.5, 0.248], ["H", 0.5, 0.8333, 0.248], ["H", 0.6667, 0.6667, 0.248], ["H", 0.6667, 0.1667, 0.248], ["H", 0.8333, 0.5, 0.248], ["H", 0.0, 0.8333, 0.248], ["H", 1.0, 0.3333, 0.248], ["O", 0.8155, 0.6334, 0.615], ["La", 0.3872, 0.1484, 0.6638], ["O", 0.977, 0.651, 0.8585], ["O", 0.0138, 0.3302, 0.6644], ["O", 0.7623, 0.7335, 0.8162], ["O", 0.4489, 0.7871, 0.9081], ["Al", 0.0761, 0.467, 0.7506], ["O", 0.0357, 0.6088, 0.7469], ["O", 0.1068, 0.5005, 0.8918], ["O", 0.1987, 0.2864, 0.866], ["Al", 0.8508, 0.0236, 0.8799], ["N", 0.1157, 0.6727, 0.8031], ["La", 0.7576, 0.8175, 0.7717], ["O", 0.9867, 0.3596, 0.7798], ["N", 0.0664, 0.4371, 0.8384], ["Al", 0.9925, 0.4794, 0.8087], ["Al", 0.6508, 0.5025, 0.6968], ["O", 0.6687, 0.4766, 0.6622], ["Al", 0.0804, 0.3501, 0.8697], ["La", 0.6458, 0.465, 0.799], ["La", 0.1903, 0.6656, 0.9301], ["O", 0.6924, 0.6785, 0.7047], ["O", 0.7412, 0.421, 0.8979], ["O", 0.5271, 0.0241, 0.6155], ["O", 0.2594, 0.7477, 0.8557], ["O", 0.6579, 0.3264, 0.6149], ["O", 0.9527, 0.0633, 0.7838], ["O", 0.3448, 0.9178, 0.6653], ["O", 0.5629, 0.797, 0.7541], ["Al", 0.8818, 0.6043, 0.7336], ["La", 0.7888, 0.2816, 0.923], ["O", 0.289, 0.8564, 0.7521], ["O", 0.3108, 0.1704, 0.6148], ["O", 0.5908, 0.0847, 0.9072], ["La", 0.4783, 0.3589, 0.8732], ["O", 0.1118, 0.6199, 0.6805], ["La", 0.8489, 0.6537, 0.8932], ["Al", 0.1623, 0.1096, 0.8632], ["Al", 0.2924, 0.7558, 0.8195], ["O", 0.9641, 0.7404, 0.7075], ["O", 0.6337, 0.3106, 0.9599], ["O", 0.2505, 0.0632, 0.7015], ["Al", 0.6808, 0.186, 0.6288], ["O", 0.3394, 0.6324, 0.9611], ["La", 0.0992, 0.1645, 0.7026], ["O", 0.8136, 0.4165, 0.8129], ["O", 0.3922, 0.6731, 0.8147], ["O", 0.9106, 0.9556, 0.6806], ["Al", 0.0989, 0.5904, 0.8607], ["Al", 0.0031, 0.3389, 0.6287], ["O", 0.9316, 0.9419, 0.7342], ["Al", 0.3958, 0.1034, 0.8183], ["La", 0.7415, 0.203, 0.842], ["La", 0.5862, 0.7305, 0.8445], ["O", 0.5604, 0.8216, 0.6507], ["O", 0.7896, 0.6265, 0.7606], ["Al", 0.4989, 0.9423, 0.6504], ["Al", 0.8166, 0.9793, 0.9489], ["O", 0.148, 0.322, 0.6145], ["N", 0.673, 0.9605, 0.8633], ["Al", 0.0542, 0.0234, 0.7619], ["La", 0.441, 0.5791, 0.7323], ["O", 0.9946, 0.4936, 0.9581], ["Al", 0.6645, 0.4844, 0.6274], ["La", 0.3891, 0.9841, 0.8734], ["La", 0.5345, 0.9918, 0.7677], ["La", 0.1603, 0.9979, 0.9326], ["Al", 0.1337, 0.7605, 0.7707], ["N", 0.5214, 0.1873, 0.8482], ["O", 0.2867, 0.511, 0.6904], ["O", 0.0733, 0.7824, 0.9141], ["La", 0.7972, 0.9865, 0.6463], ["N", 0.2222, 0.0516, 0.8336], ["O", 0.622, 0.624, 0.8839], ["O", 0.5212, 0.4978, 0.6152], ["O", 0.9805, 0.9848, 0.8681], ["La", 0.4058, 0.5757, 0.6487], ["O", 0.2671, 0.0984, 0.8914], ["Al", 0.8649, 0.8254, 0.706], ["O", 0.3407, 0.1956, 0.9628], ["O", 0.4574, 0.3965, 0.919], ["La", 0.019, 0.8336, 0.8252], ["O", 0.7316, 0.0993, 0.8003], ["O", 0.6824, 0.8245, 0.9647], ["O", 0.0699, 0.8821, 0.7751], ["O", 0.5332, 0.1193, 0.7275], ["O", 0.0061, 0.4905, 0.6158], ["O", 0.7608, 0.4541, 0.7153], ["O", 0.4803, 0.4711, 0.8303], ["O", 0.1503, 0.8299, 0.6151], ["La", 0.2205, 0.8378, 0.7077], ["O", 0.2176, 0.8597, 0.9624], ["Al", 0.1102, 0.4665, 0.6885], ["La", 0.2895, 0.4427, 0.8028], ["N", 0.8387, 0.1894, 0.6161], ["O", 0.1834, 0.1774, 0.7478], ["O", 0.4763, 0.1961, 0.7875], ["O", 0.2479, 0.5234, 0.7586], ["O", 0.7854, 0.1251, 0.7458], ["Al", 0.1622, 0.1742, 0.6265], ["Al", 0.8733, 0.1681, 0.7775], ["Al", 0.6132, 0.9389, 0.9001], ["O", 0.979, 0.9969, 0.9619], ["O", 0.8164, 0.1316, 0.9618], ["O", 0.0015, 0.0271, 0.6159], ["O", 0.4632, 0.4532, 0.7687], ["N", 0.7737, 0.9414, 0.9137], ["N", 0.6476, 0.1127, 0.6633], ["Al", 0.4958, 0.3438, 0.9494], ["O", 0.5485, 0.5056, 0.9666], ["O", 0.2067, 0.2049, 0.6606], ["La", 0.0204, 0.6773, 0.6445], ["O", 0.3922, 0.9375, 0.8127], ["La", 0.531, 0.6492, 0.9286], ["La", 0.7496, 0.228, 0.7088], ["La", 0.4143, 0.2313, 0.7432], ["O", 0.3264, 0.6486, 0.6159], ["O", 0.9175, 0.2112, 0.8818], ["O", 0.4759, 0.3916, 0.7058], ["O", 0.024, 0.3769, 0.719]]}, "definitions": "The barrier for holes is the channel's valence edge less the insulator's, and that for electrons is the insulator's conduction edge less the channel's. By our own rule, the glass's valence edge passes over one filled level for every 20 anions, which in oxides usually puts it 0.2 to 0.7 eV under the highest, and with nitrogen can put it further. Its conduction edge passes over up to as many empty levels that are spread over fewer than ten atoms.", "run_times": ["r²SCAN and HSE06 on the channel's crystal (4 atoms): 11 s on 16 vCPUs (Intel Xeon).", "melt, quench and vibrations of the glass with PET-MAD, 6 runs (107 atoms): 2,384 to 3,358 s each on 4 vCPUs (AMD EPYC).", "r²SCAN relaxation of the glass in the DFT code, 6 runs (107 atoms): 308 to 1,019 s each on 16 vCPUs (AMD EPYC, Intel Xeon).", "levels of the glass in the DFT code, once with HSE06 and twice with dielectric-dependent PBE0, 6 runs (107 atoms): 234 to 487 s each on 16 vCPUs (AMD EPYC, Intel Xeon).", "melt and quench of the insulator on the channel with PET-MAD, 10 runs (288 atoms): 807 to 1,651 s each on 16 vCPUs (AMD EPYC, Intel Xeon).", "r²SCAN relaxation of the stack in the DFT code, 10 runs (378 atoms): 453 to 1,351 s each on 16 vCPUs (AMD EPYC, Intel Xeon)."]}